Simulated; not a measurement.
{"step": "SiHI3* → SiHI2* + I*", "face": "CoSi₂(110)", "about": "Part of a network of reactions for the thermal atomic layer deposition of CoSi2 on itself. The slab was cut from the crystal at rev-vdW-DF2's lattice (a = 5.349 Å), and is 7.6 Å thick, with its lowest 60% of atoms held and Co and Si outermost. In rev-vdW-DF2 its surface energy is 16% above that of the lowest face that was tried, (111), at chemical potentials midway between those of the film's equilibria with its two neighbouring solids. In rev-vdW-DF2's tests of this slab with Cl, CO and an adatom, a finer k-mesh than the energies' moved an energy of adsorption by up to 0.03 eV (1.8%), a wider cell (where the site was the same) by 0.02 eV (1.3%), and more held layers by 0.03 eV (1.8%), where the percentages are of those energies' mean size.", "method": "Plane-wave PAW DFT in our DFT code. rev-vdW-DF2 made the structures and vibrations, from starts that learned potentials proposed, and r²SCAN+rVV10, optB88-vdW and RPBE are single points on those structures. optB88-vdW is close kin to rev-vdW-DF2, so their agreement shows little, and RPBE has no dispersion, so it binds large fragments too weakly. A star marks what is adsorbed. Each fragment is alone in its cell on a clean face, where a film that grows is crowded and rough. Energies are electronic, with no zero-point energy unless they say so. The slab is Co30Si60, with its lowest 54 atoms held, in a cell of 1.21 nm² by 25 Å, with a dipole correction. Its k-mesh is 2×2 shifted for structures and 3×3 shifted for energies, which are extrapolated from a Gaussian smearing of 0.2 eV. Each energy had a search for lower electronic states. rev-vdW-DF2's also tested for a magnet, and the other methods have spin only where it found one. Wavenumbers are with the slab held still, so by the reduced mass the stretch of a bond to one of its atoms is too low, by up to about half where that atom is much the lighter. Reactants and products are each at their lowest found, and apart, from runs that aren't among those timed here. For a metal complex that any cycle doses, a whole silane, H2, O2, O3 and N2O, that is only among the forms in which it lands from the gas. Free molecules and solids were relaxed in rev-vdW-DF2 too, in cells and meshes of their own, and each method has one cutoff for them and the slab. Atoms count as bonded within 1.22 times the sum of their covalent radii plus 0.1 Å, and hollows of different stacking aren't told apart.", "search": "The learned potential PET-MAD began 18 scans and 40 guesses with the bonds half made, and refined the lowest, which it also tried at 24 other places. Another learned potential climbed from 32 copies of the lowest tops. DFT tried 3 of the lowest paths, and a lower one may exist. Moves between sites and conformers are taken to be faster than the step. One calculator jumped between all these structures, which is the likely cause of any warning on its trajectory's energy.", "known_errors": ["Against 15 barriers of small molecules on Ru, Rh, Ir and NiAl, derived from measurements (three are those of functionals that match molecular beams, one of them RPBE), the mean absolute error was 0.41 eV (46% of the mean size) in rev-vdW-DF2, 0.50 (55%) in r²SCAN+rVV10, 0.35 (39%) in optB88-vdW and 0.16 (18%) in RPBE. On average rev-vdW-DF2 put the 7 from the gas 0.56 eV (77%) too low, the 5 splittings on the surface 0.29 eV (31%) too low and the 3 recombinations 0.28 eV (22%) too high. In rev-vdW-DF2, 29 differences between them of over 0.2 eV (0.87 on average) were 58% off, and 86% had the right sign. So rev-vdW-DF2 missed our pass mark (0.2 eV and 25%, with differences under 50% off and 85% right in sign). RPBE met it. Trends between faces are barely tested. No measured case had a halogen, a precursor or a large ligand, or was on Mo or a silicide.", "A random 162 steps were searched again on PET-MAD alone, about three times as hard and from another seed. In rev-vdW-DF2 its top was over 0.1 eV lower (about 14% of a typical barrier) in 24, and that much higher in 11. Only 10 of the lower ones were converged saddles that lead to the products, and those were at most 0.5 eV lower.", "As a test of the program alone, VASP made r²SCAN+rVV10 single points on the same structures for 1099 steps of smaller fragments without spin. Its barriers differed from our DFT code's by a mean 0.004 eV (0.6% of their mean size), and by at most 0.03."], "outcome": "On the lowest proposed path DFT found no saddle, and its products relaxed straight back to the reactants. The path may rise further, so the barrier is a lower bound for it. The top is no stationary point: DFT relaxed it with its reacting coordinates held where PET-MAD's path was highest, and with springs on any other bond within the adsorbate that was about to part.", "top_above_the_reactants_eV": {"rev-vdW-DF2": 0.17, "r²SCAN+rVV10": 0.22, "optB88-vdW": 0.21, "RPBE": 0.29, "range": "0.12 eV, 54% of their mean size (0.05 eV without RPBE)"}, "top_above_the_free_molecule_eV": {"rev-vdW-DF2": -0.93, "r²SCAN+rVV10": -0.99, "optB88-vdW": -0.94, "RPBE": 0.48, "range": "1.47 eV, 176% of their mean size (0.06 eV without RPBE)", "signs": "differ, but only by RPBE's"}, "reaction_energy_eV": {"rev-vdW-DF2": -1.35, "r²SCAN+rVV10": -1.57, "optB88-vdW": -1.23, "RPBE": -1.18, "range": "0.39 eV, 29% of their mean size (0.34 eV without RPBE)", "signs": "agree"}, "rates": {"about": "By transition-state theory, at kT/h over the highest in free energy of the top and the two sides, with no tunnelling, diffusion or count of equivalent paths. Where two fragments meet, a constant is per site, and is to be multiplied by both coverages. The adsorbate's atoms vibrate harmonically on a rigid slab, with imaginary modes and those under 50 cm⁻¹ raised to that, which understates the entropy of what is loosely bound.", "°C": [200, 300, 400], "forward": {"rev-vdW-DF2_zero_point_change_to_the_top_eV": -0.03, "rev-vdW-DF2_prefactor_over_the_top_at_300_°C_per_s": "3.4e+12", "log10_rate_constant_per_s": {"rev-vdW-DF2": [11.0, 11.3, 11.5], "r²SCAN+rVV10": [10.5, 10.9, 11.1], "optB88-vdW": [10.6, 11.0, 11.2], "RPBE": [9.7, 10.3, 10.6], "range": [1.3, 1.0, 0.9], "range_without_RPBE": [0.5, 0.4, 0.4]}}, "backward": {"rev-vdW-DF2_zero_point_change_to_the_top_eV": -0.02, "rev-vdW-DF2_prefactor_over_the_top_at_300_°C_per_s": "2.2e+12", "log10_rate_constant_per_s": {"rev-vdW-DF2": [-3.7, -0.8, 1.1], "r²SCAN+rVV10": [-6.5, -3.2, -0.9], "optB88-vdW": [-2.9, -0.2, 1.7], "RPBE": [-3.2, -0.4, 1.5], "range": [3.6, 3.0, 2.6], "range_without_RPBE": [3.6, 3.0, 2.6]}}, "from_the_gas": {"about": "Of an ideal gas that is trapped at every collision, and then either leaves or takes this step, on 15 sites a nm².", "collisions_per_site_and_s_at_10_Pa": [4000.0, 3600.0, 3300.0], "log10_chance_per_collision": {"rev-vdW-DF2": [0.0, 0.0, 0.0], "r²SCAN+rVV10": [0.0, 0.0, 0.0], "optB88-vdW": [0.0, 0.0, 0.0], "RPBE": [-10.4, -9.4, -8.6], "range": [10.4, 9.4, 8.6], "range_without_RPBE": [0.0, 0.0, 0.0]}}}, "in_rev-vdW-DF2": {"apart": {"SiHI3*": "I to 1 Co (×2)", "I*": "I to 1 Co and 1 Si", "SiHI2*": "I to 1 Co; Si to 1 Co and 1 Si"}, "along_the_path": {"before": {"eV_against_the_top_on_the_structures_mesh": 0.0, "parting_Si2–I5_Å": 3.3, "bonded": "I to 1 Co (×2); I to 2 Si"}, "top": {"eV_against_the_top_on_the_structures_mesh": 0.0, "parting_Si2–I5_Å": 2.63, "bonded": "I to 1 Co (×2); I to 1 Si"}}, "at_the_top": {"bonds_to_the_slab_Å": {"I1–Co(s)": [2.66], "I4–Co(s)": [2.66], "I5–Si(s)": [2.91]}, "own_bonds_Å": {"I1–Si2": 2.52, "Si2–H3": 1.51, "Si2–I4": 2.52, "Si2–I5": 2.63}, "bader_charge_e": -0.01, "bader_charges_e": {"I1": -0.31, "Si2": 1.43, "H3": -0.59, "I4": -0.31, "I5": -0.22}, "work_function_eV": {"clean": 5.09, "with_it": 4.31}, "d_band_centre_of_the_bonded_atoms_when_clean_eV": -1.17, "largest_move_of_a_slab_atom_Å": 0.25, "wavenumbers_cm-1": "66i 16 34 37 62 72 77 81 102 132 278 312 491 582 2036", "structure_Å": "I1 0.00 0.00 2.72; Si2 1.80 -1.49 3.67; H3 1.41 -1.64 5.12; I4 1.43 -3.80 2.74; I5 4.00 -0.65 2.50; Co(s) 0.50 0.01 0.11; Co(s) 1.78 -3.53 0.12; Si(s) 5.16 -0.35 -0.16"}}, "notes": ["SiHI3* is taken as it lands from the gas, with no full bond from its Si to the slab. A form with one may be much lower, and may be the one in which it lands on another face.", "In RPBE the reactant lies above the free molecule at this structure, so that method's rates here mean little."], "doubts": ["Some of these results are doubtful; see the notes after them."], "notes_on_the_results": {"doubts": ["On PET-MAD the molecule broke as it landed in 38 of 112 tries, so it probably also has a faster way to split than this one."]}, "run_times": ["a search for a fragment's poses with the learned potential PET-MAD (95 atoms): 920 s on 16 vCPUs (Intel Xeon).", "a search for a step's saddles with the learned potential PET-MAD (95 atoms): 4,223 s on 16 vCPUs (AMD EPYC).", "rev-vdW-DF2 search for a saddle and its ends in our DFT code, with the learned potential PET-MAD choosing the steps, 2 runs (95 atoms): 687 to 3,567 s each on 16 vCPUs (AMD EPYC, Intel Xeon).", "rev-vdW-DF2 relaxation of a slab in our DFT code (90 atoms): 25 s on 16 vCPUs (AMD EPYC).", "rev-vdW-DF2 single point on a slab in our DFT code, with a search for lower electronic states, 3 runs (90 to 95 atoms): 59 to 494 s each on 16 vCPUs (AMD EPYC, Intel Xeon).", "r²SCAN+rVV10 single point on a slab in our DFT code, with a search for lower electronic states, 2 runs (90 to 95 atoms): 132 to 205 s each on 16 vCPUs (AMD EPYC).", "optB88-vdW single point on a slab in our DFT code, with a search for lower electronic states, 2 runs (90 to 95 atoms): 138 to 154 s each on 16 vCPUs (Intel Xeon).", "RPBE single point on a slab in our DFT code, with a search for lower electronic states, 2 runs (90 to 95 atoms): 38 to 67 s each on 16 vCPUs (AMD EPYC, Intel Xeon).", "searches for saddles and their ends with a learned potential, and not DFT (95 atoms): 35 s on one shared H100.", "rev-vdW-DF2 force constants of an adsorbate by finite differences in our DFT code (95 atoms): 569 s on 16 vCPUs (AMD EPYC)."]}